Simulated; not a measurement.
{"fragment": "Cl", "formula": "Cl", "covered_by": "Si*, 25 in the cell, or 15.8 a nm²", "face": "PtSi(011)", "about": "Part of a network of reactions for the thermal atomic layer deposition of PtSi on itself. The slab was cut from the crystal at rev-vdW-DF2's lattice (a = 5.657, b = 3.626, c = 5.967 Å), and is 8.2 Å thick, with its lowest 50% of atoms held and Si outermost. In rev-vdW-DF2 it had the lowest surface energy of 37 endings of 9 low-index faces that aren't polar, each in its smallest cell, at chemical potentials midway between those of the film's equilibria with its two neighbouring solids. In rev-vdW-DF2's tests of this slab with Cl, CO and an adatom, a finer k-mesh than the energies' moved an energy of adsorption by up to 0.02 eV (1.4%), and more held layers by 0.11 eV (9.7%), where the percentages are of those energies' mean size.", "method": "Plane-wave PAW DFT in our DFT code. rev-vdW-DF2 made the structures and vibrations, from starts that learned potentials proposed, and r²SCAN+rVV10, optB88-vdW and RPBE are single points on those structures. optB88-vdW is close kin to rev-vdW-DF2, so their agreement shows little. RPBE has no dispersion, so it binds large fragments too weakly, to the slab and to each other. A star marks what is adsorbed. Energies are electronic, with no zero-point energy unless they say so. PET-MAD ran with D3 dispersion. The slab is Pt48Si48, with its lowest 48 atoms held, in a cell of 1.58 nm² by 25 Å, with a dipole correction. Its k-mesh is 2×2 shifted for structures and 2×2 shifted for energies, which are extrapolated from a Gaussian smearing of 0.2 eV. Each energy had a search for lower electronic states. rev-vdW-DF2's also tested for a magnet, and the other methods have spin only where it found one. In a bond or a structure the slab's atoms are marked (s) and the layer's (l), and z is from the slab's highest atom under the layer alone. Atoms count as bonded within 1.22 times the sum of their covalent radii plus 0.1 Å, and hollows of different stacking aren't told apart. Wavenumbers are with the slab held still, so by the reduced mass the stretch of a bond to one of its atoms is too low, by up to about half where that atom is much the lighter. The layer is held still too, so the stretch of a heavy atom's bond to one of its light atoms can be several times too low. The layer serves as the surface. Its atoms stay near their places in the lowest arrangement found in which all touch the slab, and none of the slab's moves by over about 1.8 Å. Each energy is taken against that layer alone. Whatever the equation names is added to the whole layer. Whether such a layer would form, or last at a process's temperature, isn't tested here.", "the_layer_alone_in_rev-vdW-DF2": {"copies_by_their_bonds": {"Si to 1 Pt and 1 Si": 13, "Si to 1 Si": 7, "Si to 1 Pt and 2 Si": 2, "Si to 2 Pt and 1 Si": 2, "no bond to the slab": 1}, "contacts_of_bonding_length_between_copies": {"Si–Si": 39}, "it_rebuilds_the_face": "It moves atoms of the slab by up to about 0.8 Å."}, "known_errors": ["Against 9 binding energies of H, O and small molecules on Ru, Rh and Ir, derived from measurements, the mean absolute error was 0.33 eV (29% of the mean size) in rev-vdW-DF2, 0.49 (43%) in r²SCAN+rVV10, 0.33 (29%) in optB88-vdW and 0.29 (25%) in RPBE. In rev-vdW-DF2, all of them were too strong. RPBE's error is mostly that of NH₃ and two alkanes, which it binds too weakly or not at all. In rev-vdW-DF2, 7 differences between them of over 0.2 eV (0.61 on average) were 25% off, and 100% had the right sign. So rev-vdW-DF2 missed our pass mark (0.2 eV and 25%, with differences under 50% off and 85% right in sign). Trends between faces are barely tested. No measured case had a halogen, a precursor or a large ligand, or was on Mo or a compound.", "That check is of clean faces. Among spectators only two values were checked, water's binding among O on Ru and CO's barrier to burning among O on Rh (with 0.44 of a layer, against the measured 0.5), and the mean absolute error was 0.18 eV (20% of the mean size) in rev-vdW-DF2, 0.33 (37%) in r²SCAN+rVV10, 0.18 (21%) in optB88-vdW and 0.27 (30%) in RPBE. These are too few for a pass.", "A lower arrangement may exist. A fragment that is no step's reactant has seldom had such a start.", "Of 161 random states and tops on covered faces, a search twice as long from another seed found one lower by over 0.1 eV for 29 (18%), by 1.12 eV at most, and only a higher one for 25. It found one for 1 of the 2 that had none.", "In 14 random cases with no spin in the narrower cells, VASP's r²SCAN+rVV10 gave the saddles' heights over their two ends within 0.008 eV of this program's on average (1.0% of their mean size), and 0.04 eV at worst."], "search": "The learned potential PET-MAD relaxed 32 starts. Another learned potential relaxed the lowest again, with more starts. DFT relaxed 5 of the proposed structures.", "reaction": "Cl(g) → Cl*", "its_energy_eV": {"covered": {"rev-vdW-DF2": -3.83, "r²SCAN+rVV10": -3.78, "optB88-vdW": -3.9, "RPBE": -3.4, "range": "0.50 eV, 13% of their mean size (0.12 eV without RPBE)", "signs": "agree"}, "clean": {"rev-vdW-DF2": -3.82, "r²SCAN+rVV10": -4.0, "optB88-vdW": -3.79, "RPBE": -3.49}}, "rise_from_the_clean_face_eV": {"rev-vdW-DF2": -0.01, "r²SCAN+rVV10": 0.22, "optB88-vdW": -0.11, "RPBE": 0.08, "range": "0.33 eV, 314% of their mean size (0.33 eV without RPBE)", "signs": "differ"}, "in_rev-vdW-DF2": {"bonded": "Cl to 1 Si", "bonded_on_the_clean_face": "Cl to 1 Si", "bonds_to_the_slab_Å": {"Cl1–Si(l)": [2.08]}, "bader_charge_e": -0.74, "work_function_eV": {"the_layer_alone": 4.58, "with_it": 4.79}, "structure_Å": "Cl1 0.00 0.00 4.55; Si(l) 0.00 0.48 2.52"}, "doubts": ["Some of these results are doubtful; see the notes after them."], "notes_on_the_results": {"doubts": ["Cl* moves distant atoms of the slab or the layer by up to 0.86 Å, so its energy may include a change of the face itself."]}, "run_times": ["a search for a fragment's layers with the learned potential PET-MAD (124 atoms): 2,722 s on 16 vCPUs (AMD EPYC).", "anneals by molecular dynamics, and relaxations with a learned potential, and not DFT (121 atoms): 119 s on one shared H100.", "relaxations with a learned potential, and not DFT, 2 runs (121 to 122 atoms): 1 to 4 s each on one shared H100.", "rev-vdW-DF2 relaxation of a slab in our DFT code, 10 runs (121 to 122 atoms): 102 to 517 s each on 16 vCPUs (AMD EPYC, Intel Xeon).", "rev-vdW-DF2 single point on a slab in our DFT code, with a search for lower electronic states, 3 runs (121 to 122 atoms): 32 to 511 s each on 16 vCPUs (AMD EPYC, Intel Xeon).", "a search for a fragment's poses with the learned potential PET-MAD (122 atoms): 89 s on 16 vCPUs (AMD EPYC).", "r²SCAN+rVV10 single point on a slab in our DFT code, with a search for lower electronic states, 2 runs (121 to 122 atoms): 257 to 511 s each on 16 vCPUs (AMD EPYC, Intel Xeon).", "optB88-vdW single point on a slab in our DFT code, with a search for lower electronic states, 2 runs (121 to 122 atoms): 59 to 61 s each on 16 vCPUs (AMD EPYC, Intel Xeon).", "RPBE single point on a slab in our DFT code, with a search for lower electronic states, 2 runs (121 to 122 atoms): 42 to 66 s each on 16 vCPUs (AMD EPYC, Intel Xeon).", "rev-vdW-DF2 force constants of an adsorbate by finite differences in our DFT code (122 atoms): 279 s on 16 vCPUs (Intel Xeon)."]}